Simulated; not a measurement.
{"material": "Sb₂Te₃ on WSSe", "family": "stacked monolayers of unlike semiconductors", "design": {"first": "WSSe", "second": "Sb2Te3"}, "what": "The band offsets of one monolayer on another. The barrier for an electron is the second sheet's conduction edge less the first's, and for a hole the first's valence edge less the second's. Where a sheet's two faces are of different elements, the one named last faces the other sheet. A polar sheet's free structure may be given either way up. No sheet's stability was tested. Structures are Cartesian, in Å.", "method": "Each free sheet is relaxed in r²SCAN+rVV10 within its structure type, after a rough relaxation in PBEsol. Its band edges against the vacuum are HSE06's, with r²SCAN's shift by spin–orbit coupling. A slightly strained common cell, relaxed in r²SCAN+rVV10, adds the dipole that joining makes. It stands for a twisted or incommensurate stack, on which the spacing and binding depend. The sheets' mixing of states and screening of each other are left out, as are excitons, and an alloy is one ordered cell. All is in VASP, without spin polarisation.", "check_against_measurements": {"summary": "No barrier for electrons was scored against a measurement in this family. Five between dichalcogenides of Mo, W or Pt were missed by 0.07 eV on average (Baranowski 2017, Li 2021, Catanzaro 2023, Zhao 2024, Zhang 2025). The one that was found for another sheet, from MoS₂ into BN, is converted from two measurements for holes that disagree (Xing 2020, Huberich 2026), and the calculation is 1.3 eV under their mean. The barrier for holes failed its check, mostly through doubtful measurements that it missed by up to 2.8 eV, as from WSe₂ into SnS₂ (Zribi 2019). It was 0.4 to 0.5 eV too small into BN from three dichalcogenides (Ulstrup 2019, Sushko 2020, Magorrian 2022), and 0.4 too large from MoSe₂ into PbI₂ (Xiao 2020). From WS₂ into GaS it is 0.97 eV, against 0.58 for stoichiometric GaS and 0.92 for a sulphur-poor film (Lu 2021). The least change below is a guess from those misses. No binding energy was checked.", "properties": {"barrier for electrons": {"bar": "unchecked", "least_change_taken_as_resolved": "0.6 eV"}}, "failed": {"barrier for holes": "an error in a change of 1.12 eV, against a bar of 0.35 and 1.07 for predicting no change, mostly through three doubtful measurements among nine"}}, "caution": "Some of these results are doubtful; see the notes after them.", "first": {"name": "WSSe", "formula": "WSeS", "structure_type": "trigonal prisms, like MoS₂", "edges_against_the_facing_vacuum_eV": {"r2SCAN": {"valence": -5.272, "conduction": -3.432}, "HSE06": {"valence": -5.459, "conduction": -3.272}, "HSE06_with_spin_orbit_shift": {"valence": -5.229, "conduction": -3.325}}, "edges_in_this_cell's_zone": ["K", "K"], "gap_eV": 1.904, "least_direct_gap_eV": 1.904, "vacuum_rise_from_far_to_facing_side_eV": -0.709, "before_relaxing": {"symbols": ["S", "W", "Se"], "cell": [[3.1702, 0.0, 0.0], [-1.5851, 2.745474, 0.0], [0.0, 0.0, 17.387262]], "positions": [[0.0, 1.830316, 7.0], [0.0, 0.0, 8.583144], [0.0, 1.830316, 10.387262]]}, "relaxed": {"symbols": ["S", "W", "Se"], "cell": [[3.237731, 0.0, 0.0], [-1.618866, 2.803957, 0.0], [0.0, 0.0, 17.230382]], "positions": [[-0.0, 1.869305, 7.0], [-0.0, 0.0, 8.529773], [-0.0, 1.869305, 10.230382]]}}, "second": {"name": "Sb2Te3", "formula": "Sb2Te3", "structure_type": "five planes, like Bi₂Te₃", "edges_against_the_facing_vacuum_eV": {"r2SCAN": {"valence": -5.108, "conduction": -4.169}, "HSE06": {"valence": -5.252, "conduction": -4.156}, "HSE06_with_spin_orbit_shift": {"valence": -5.186, "conduction": -4.468}}, "edges_in_this_cell's_zone": ["0.35 Å⁻¹ from Γ", "Γ"], "gap_eV": 0.718, "least_direct_gap_eV": 0.953, "vacuum_rise_from_far_to_facing_side_eV": 0.0, "before_relaxing": {"symbols": ["Te", "Sb", "Te", "Sb", "Te"], "cell": [[4.245, 0.0, 0.0], [-2.1225, 3.676278, 0.0], [0.0, 0.0, 19.66]], "positions": [[0.0, 0.0, 7.0], [0.0, 2.450852, 8.415], [2.1225, 1.225426, 9.83], [0.0, 0.0, 11.245], [0.0, 2.450852, 12.66]]}, "relaxed": {"symbols": ["Te", "Sb", "Te", "Sb", "Te"], "cell": [[4.262789, 0.0, 0.0], [-2.131394, 3.691684, 0.0], [0.0, 0.0, 21.381159]], "positions": [[0.0, 0.0, 7.0], [0.0, 2.461122, 8.701821], [2.131394, 1.230561, 10.690579], [-0.0, 0.0, 12.679337], [0.0, 2.461122, 14.381159]]}}, "alignment": "type I, with both carriers lowest in Sb₂Te₃", "barriers_from_first_into_second_eV": {"electron": -1.114, "hole": -0.072}, "stack": {"principal_strains": [[-0.0024, -0.0024], [0.0024, 0.0024]], "spacing_A": 3.62, "rigid_binding_meV_per_A2": 15.8, "rise_of_second_sheet_by_the_dipole_eV": 0.029, "before_relaxing": {"symbols": ["S", "W", "Se", "S", "W", "Se", "S", "W", "Se", "S", "W", "Se", "S", "W", "Se", "S", "W", "Se", "S", "W", "Se", "Te", "Sb", "Te", "Sb", "Te", "Te", "Sb", "Te", "Sb", "Te", "Te", "Sb", "Te", "Sb", "Te", "Te", "Sb", "Te", "Sb", "Te"], "cell": [[8.545928, 0.0, 0.0], [-4.272964, 7.400992, 0.0], [0.0, 0.0, 28.040541]], "positions": [[3.66254, 0.704857, 7.0], [5.493811, 1.057285, 8.529773], [3.66254, 0.704857, 10.230382], [3.052117, 3.87671, 7.0], [4.883387, 4.229138, 8.529773], [3.052117, 3.87671, 10.230382], [0.610423, 1.762141, 7.0], [2.441694, 2.114569, 8.529773], [0.610423, 1.762141, 10.230382], [2.441693, 7.048564, 7.0], [0.0, 0.0, 8.529773], [2.441693, 7.048564, 10.230382], [-0.0, 4.933995, 7.0], [1.83127, 5.286423, 8.529773], [-0.0, 4.933995, 10.230382], [6.104234, 2.819426, 7.0], [-0.610424, 3.171854, 8.529773], [6.104234, 2.819426, 10.230382], [-3.052118, 5.991279, 7.0], [-1.220847, 6.343707, 8.529773], [-3.052118, 5.991279, 10.230382], [-1.826482, 3.870496, 21.040541], [0.31, 2.636998, 19.33872], [6.719446, 1.403499, 17.349962], [-1.826482, 3.870496, 15.361204], [0.31, 2.636998, 13.659382], [2.446482, 3.870496, 21.040541], [4.582964, 2.636998, 19.33872], [2.446482, 1.403499, 17.349962], [2.446482, 3.870496, 15.361204], [4.582964, 2.636998, 13.659382], [0.31, 0.17, 21.040541], [-1.826483, 6.337494, 19.33872], [4.582964, 5.103995, 17.349962], [0.31, 0.17, 15.361204], [-1.826483, 6.337494, 13.659382], [4.582964, 0.17, 21.040541], [2.446482, 6.337494, 19.33872], [0.31, 5.103995, 17.349962], [4.582964, 0.17, 15.361204], [2.446482, 6.337494, 13.659382]]}, "relaxed": {"symbols": ["S", "W", "Se", "S", "W", "Se", "S", "W", "Se", "S", "W", "Se", "S", "W", "Se", "S", "W", "Se", "S", "W", "Se", "Te", "Sb", "Te", "Sb", "Te", "Te", "Sb", "Te", "Sb", "Te", "Te", "Sb", "Te", "Sb", "Te", "Te", "Sb", "Te", "Sb", "Te"], "cell": [[8.545928, 0.0, 0.0], [-4.272964, 7.400992, 0.0], [0.0, 0.0, 28.236368]], "positions": [[3.662353, 0.705408, 7.002394], [5.492999, 1.05875, 8.533149], [3.662744, 0.704004, 10.243409], [3.052669, 3.876093, 7.002524], [4.882971, 4.22854, 8.53555], [3.050092, 3.877771, 10.243504], [0.610594, 1.761718, 7.000467], [2.442394, 2.114424, 8.535087], [0.611453, 1.757857, 10.233347], [2.441694, 7.048733, 7.0], [0.000118, -0.000717, 8.529359], [2.441507, 7.05275, 10.23058], [-0.000155, 4.934343, 7.000632], [1.830616, 5.28624, 8.534352], [0.000617, 4.934433, 10.245166], [6.103728, 2.81969, 7.001854], [-0.609579, 3.172483, 8.534076], [6.108255, 2.820009, 10.240523], [-3.05218, 5.990954, 7.001276], [-1.22093, 6.343525, 8.536316], [-3.05586, 5.990242, 10.23803], [-1.826422, 3.870036, 21.236081], [0.309315, 2.636831, 19.537247], [6.720508, 1.403846, 17.547104], [-1.824923, 3.870233, 15.564442], [0.307482, 2.642369, 13.86047], [2.446846, 3.870482, 21.236004], [4.582968, 2.636916, 19.53828], [2.446463, 1.401972, 17.547273], [2.446663, 3.871926, 15.565135], [4.58089, 2.637076, 13.855835], [0.309922, 0.16995, 21.236368], [-1.826337, 6.337923, 19.536663], [4.582379, 5.104802, 17.547289], [0.3104, 0.16971, 15.566276], [-1.821518, 6.338821, 13.857379], [4.583066, 0.170238, 21.236094], [2.446853, 6.337142, 19.537309], [0.309575, 5.104089, 17.547646], [4.581023, 0.169333, 15.564839], [2.446158, 6.330916, 13.862587]]}}, "notes_on_the_results": {"warnings": ["One barrier is too near zero for this method to settle the type of alignment."]}, "run_times": ["r²SCAN+rVV10 relaxation of a free sheet in VASP, on 10×10 k-points (3 atoms): 328 s on 16 vCPUs (Intel Xeon).", "r²SCAN and HSE06 bands of a free sheet in VASP, on 18×18 k-points (3 atoms): 591 s on 16 vCPUs (AMD EPYC).", "r²SCAN bands of a free sheet with spin–orbit coupling in VASP, on 36×36 k-points (3 atoms): 524 s on 16 vCPUs (AMD EPYC).", "r²SCAN+rVV10 relaxation of a free sheet in VASP, on 8×8 k-points (5 atoms): 645 s on 16 vCPUs (Intel Xeon).", "r²SCAN and HSE06 bands of a free sheet in VASP, on 12×12 k-points (5 atoms): 214 s on 16 vCPUs (Intel Xeon).", "r²SCAN bands of a free sheet with spin–orbit coupling in VASP, on 24×24 k-points (5 atoms): 425 s on 16 vCPUs (AMD EPYC).", "r²SCAN+rVV10 search for the stack's spacing in VASP, on 3×3 k-points (41 atoms): 1,355 s on 16 vCPUs (AMD EPYC).", "r²SCAN+rVV10 relaxation of the stack in VASP, on 3×3 k-points (41 atoms): 1,001 s on 16 vCPUs (AMD EPYC).", "r²SCAN+rVV10 energy and dipole of the stack in VASP, on 3×3 k-points (41 atoms): 759 s on 16 vCPUs (AMD EPYC).", "r²SCAN+rVV10 energy and dipole of the stack's lower sheet in VASP, on 3×3 k-points (21 atoms): 330 s on 16 vCPUs (AMD EPYC).", "r²SCAN+rVV10 energy and dipole of the stack's upper sheet in VASP, on 3×3 k-points (20 atoms): 319 s on 16 vCPUs (Intel Xeon)."]}